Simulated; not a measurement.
{"formula": "TlZnCrSe3", "space_group": "P2_1/m", "property": "Bader charges", "method": {"name": "r²SCAN, with Bader's analysis of the density", "program": "our DFT code", "known_error": "In our tests on over 100 crystals, our DFT code's and VASP's mean charges of an element differed by 0.01 e in the median, and by about 0.3 e at most, in perchlorates, where our DFT code's match a calculation with all the electrons."}, "notes": ["Sites are numbered by element in the order of the structure's list, and are given only where an element's atoms differ by 0.05 e or more.", "A Bader charge is not an oxidation state: in a salt it's usually smaller, and in an alloy it also counts how the atoms share the space.", "Our own script averages the atoms' charges, and gives any maximum of the density on a bond between two like atoms of a non-metal or metalloid to those atoms.", "The values leave out spin–orbit coupling.", "The remaining notes are on the crystal's structure and ground state.", "r²SCAN can choose the wrong magnetic order, or give one to a crystal that really has none."], "caution": "The crystal's structure or ground state is in some doubt; see the notes after the results.", "values": {"mean_charges_e": {"Tl": 0.62, "Zn": 0.76, "Cr": 1.26, "Se": -0.88}, "charges_of_unlike_sites_e": {"Se1": -0.91, "Se2": -0.85, "Se3": -0.88}, "mean_basin_volumes_Å3": {"Tl": 31.3, "Zn": 13.0, "Cr": 11.2, "Se": 30.1}}, "structure": {"cell": {"a": 8.439, "b": 3.868, "c": 9.641, "beta": 110.74}, "sites": [["Tl", "2e", 0.221, 0.25, 0.2385], ["Zn", "2e", 0.0813, 0.25, 0.6094], ["Cr", "2e", 0.6694, 0.25, 0.1388], ["Se", "2e", 0.1241, 0.25, 0.869], ["Se", "2e", 0.5312, 0.25, 0.8634], ["Se", "2e", 0.7691, 0.25, 0.4431]], "relaxed_in": "r²SCAN", "starting_structure": "a calculated one from the Alexandria database"}, "ground_state": {"method": "r²SCAN", "program": "our DFT code", "energy_above_hull_meV_per_atom": 48, "magnetic_order": "antiferromagnetic"}, "notes_on_the_results": {"notes": ["The remaining notes are on the crystal's structure and ground state.", "Without a U, the gap in r²SCAN of a compound with moments on an open d shell can be several times too narrow."]}, "run_times": {"this_property": ["Our DFT code, r²SCAN single point with Bader charges (24 atoms, 72 k-points, spin-polarised): 41 s on 16 vCPUs (AMD EPYC)."]}}